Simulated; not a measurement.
{"material": "amorphous Hf₀.₉La₀.₁O₁.₉₅ on GaN", "family": "amorphous insulators on GaN and silicon carbide", "design": {"channel": "GaN", "host": "Hf", "guest": "La", "share": 0.1, "nitrogen": 0}, "what": "one cell of amorphous Hf₀.₉La₀.₁O₁.₉₅", "formula": "Hf32La4O70", "method": "Quenched from the melt with the learned potential PET-MAD, which also gave the vibrations, and relaxed with its cell in r²SCAN (our DFT code). The gap with vibrations is from one snapshot, so its difference from the gap at rest is noisy. A gap is at Γ. It passes over one filled level for every 20 anions, and up to as many empty ones that are spread over fewer than ten atoms. The optical permittivity is from r²SCAN in VASP.", "check_against_measurements": {"summary": "Barriers for holes were compared with 18 photoemission values from three groups, mostly of simple oxides on GaN. A change of insulator within one group's values was 0.63 eV off, against 1.03 eV for predicting no change, but among the metal oxides alone it was hardly better than predicting no change. Barriers for electrons failed the same check (1.6 eV off, no better than no change), and oxynitrides, the interface's own dipole and the other properties are unchecked.", "properties": {"barrier for holes": {"bar": "missed, with an error in a change of 0.63 eV, where 0.5 was allowed and predicting no change gives 1.03", "least_change_taken_as_resolved": "0.65 eV"}}, "failed": {"barrier for electrons": "an error in a change of 1.63 eV, against a bar of 0.50 and 1.60 for predicting no change"}}, "known_limit": "Against 12 measured cases on GaN and SiC, ten of this method's conduction edges were within about 0.8 eV, as often high as low. MgO's was about 3 eV too low, and that of an oxide of Al and Ti 1.5 eV too high. So a change in the barrier for electrons between insulators was no better than predicting none.", "caveats": ["By our own rule, a cell is partly crystallised if its cations' strongest Bragg peak is over half a perfect crystal's. Glassy ones have 0.15 to 0.4 of it, and some lie between.", "The hybrid's gaps of these glasses can miss those of real films by about 2 eV either way. Silica's is 9.9 eV against a measured 8.9 (Afanas'ev and Stesmans, 2000), and MgO's barriers on GaN are 2.3 eV for holes and 0.1 for electrons, against a measured 1.2 and 2.8 (Supardan and colleagues, 2019)."], "quench_ps": 13.8, "partly_crystallised": false, "density_g_cm3": 9.006, "optical_permittivity_zz": 4.22, "gap_ev": {"r2scan": 4.722, "hse06": 5.843, "dielectric_dependent_pbe0": 6.478, "dielectric_dependent_pbe0_with_vibrations": 6.208}, "cations": {"Hf": {"anions_around": 6.531, "median_bond_angstrom": 2.11}, "La": {"anions_around": 7.75, "median_bond_angstrom": 2.487}}, "largest_force_left_ev_angstrom": 0.02, "structure_from_learned_potential": {"lattice_angstrom": [[11.173, 0.0, 0.0], [0.0, 11.173, 0.0], [0.0, 0.0, 11.173]], "sites_fractional": [["O", 0.2946, 0.2387, 0.6203], ["Hf", 0.417, 0.4896, 0.3229], ["Hf", 0.3309, 0.9274, 0.5984], ["La", 0.9771, 0.5822, 0.9284], ["Hf", 0.5343, 0.5193, 0.6002], ["Hf", 0.2434, 0.4002, 0.7172], ["O", 0.003, 0.8088, 0.2588], ["O", 0.42, 0.0411, 0.928], ["O", 0.5933, 0.8821, 0.9355], ["O", 0.1813, 0.3938, 0.1544], ["O", 0.0061, 0.0514, 0.4686], ["O", 0.7251, 0.3553, 0.1759], ["O", 0.2565, 0.3105, 0.8951], ["Hf", 0.9828, 0.2532, 0.8308], ["O", 0.4702, 0.0499, 0.6214], ["Hf", 0.7324, 0.1606, 0.0821], ["Hf", 0.3696, 0.1918, 0.2753], ["Hf", 0.1385, 0.4058, 0.3318], ["Hf", 0.4495, 0.9295, 0.0757], ["Hf", 0.2337, 0.651, 0.4994], ["O", 0.687, 0.8721, 0.7126], ["O", 0.8821, 0.5865, 0.5594], ["O", 0.6993, 0.5346, 0.6814], ["O", 0.7654, 0.4346, 0.3987], ["O", 0.421, 0.4074, 0.6752], ["Hf", 0.8065, 0.4156, 0.5773], ["Hf", 0.9071, 0.9114, 0.1465], ["O", 0.8105, 0.2294, 0.4817], ["O", 0.806, 0.7793, 0.0452], ["La", 0.1132, 0.2054, 0.0963], ["O", 0.6161, 0.6843, 0.5354], ["O", 0.8043, 0.6477, 0.2858], ["O", 0.5326, 0.1712, 0.4133], ["O", 0.0999, 0.7605, 0.4632], ["O", 0.4287, 0.866, 0.7445], ["Hf", 0.1916, 0.7908, 0.0361], ["O", 0.1861, 0.5057, 0.5846], ["Hf", 0.8649, 0.4731, 0.239], ["Hf", 0.6551, 0.2993, 0.3507], ["O", 0.9155, 0.8912, 0.7789], ["O", 0.2597, 0.5485, 0.8386], ["O", 0.594, 0.9066, 0.4437], ["O", 0.3109, 0.3418, 0.3692], ["Hf", 0.411, 0.2271, 0.9346], ["Hf", 0.6902, 0.2703, 0.816], ["O", 0.6419, 0.3238, 0.6333], ["O", 0.5967, 0.0459, 0.1128], ["O", 0.0389, 0.3925, 0.9265], ["O", 0.0706, 0.277, 0.4522], ["Hf", 0.9399, 0.1798, 0.3631], ["O", 0.2701, 0.7499, 0.6457], ["O", 0.7393, 0.1451, 0.2738], ["O", 0.51, 0.3344, 0.2352], ["O", 0.2554, 0.0493, 0.4849], ["O", 0.5371, 0.8299, 0.2161], ["O", 0.5315, 0.4043, 0.4553], ["O", 0.4442, 0.4114, 0.9506], ["Hf", 0.5409, 0.9988, 0.7886], ["O", 0.5572, 0.6166, 0.2914], ["Hf", 0.942, 0.7044, 0.4038], ["Hf", 0.7605, 0.716, 0.6331], ["O", 0.512, 0.2022, 0.7782], ["O", 0.9882, 0.1012, 0.7046], ["O", 0.0058, 0.5351, 0.345], ["Hf", 0.2715, 0.4704, 0.0153], ["O", 0.4015, 0.5101, 0.1394], ["O", 0.8767, 0.5356, 0.0789], ["O", 0.7543, 0.8913, 0.2469], ["O", 0.5955, 0.2468, 0.9949], ["O", 0.0727, 0.1153, 0.9173], ["O", 0.8496, 0.3282, 0.7288], ["Hf", 0.1306, 0.15, 0.5843], ["Hf", 0.0703, 0.9616, 0.8258], ["Hf", 0.5101, 0.756, 0.4037], ["O", 0.8164, 0.0126, 0.0144], ["O", 0.4294, 0.0236, 0.2575], ["O", 0.3433, 0.8223, 0.4378], ["O", 0.7858, 0.6918, 0.826], ["O", 0.2722, 0.9098, 0.1399], ["O", 0.0944, 0.3007, 0.6964], ["O", 0.1784, 0.8085, 0.8571], ["O", 0.7102, 0.0839, 0.7909], ["O", 0.8282, 0.2369, 0.9418], ["O", 0.1969, 0.1468, 0.2717], ["Hf", 0.7693, 0.8798, 0.8931], ["Hf", 0.6859, 0.724, 0.177], ["Hf", 0.3401, 0.7181, 0.808], ["La", 0.1707, 0.9407, 0.3319], ["O", 0.3466, 0.2085, 0.0995], ["O", 0.9691, 0.0696, 0.2132], ["O", 0.615, 0.6075, 0.0475], ["O", 0.4157, 0.6026, 0.4834], ["O", 0.85, 0.8179, 0.5164], ["O", 0.2462, 0.561, 0.3359], ["Hf", 0.4722, 0.2338, 0.5918], ["Hf", 0.6395, 0.5989, 0.8676], ["O", 0.1944, 0.9979, 0.6968], ["O", 0.0385, 0.8871, 0.0136], ["Hf", 0.5672, 0.4274, 0.0784], ["O", 0.6776, 0.435, 0.9041], ["Hf", 0.6088, 0.0041, 0.298], ["La", 0.8255, 0.015, 0.6083], ["O", 0.4967, 0.6243, 0.7647], ["O", 0.9752, 0.3217, 0.2456], ["O", 0.3721, 0.7749, 0.9826], ["O", 0.1571, 0.6173, 0.0463]]}, "structure_after_r2scan": {"lattice_angstrom": [[11.199, 0.303, 0.647], [0.303, 11.016, -0.009], [0.647, -0.009, 11.086]], "sites_fractional": [["O", 0.3033, 0.2333, 0.6488], ["Hf", 0.4038, 0.4698, 0.341], ["Hf", 0.3767, 0.924, 0.5742], ["La", 0.9895, 0.6218, 0.9127], ["Hf", 0.5435, 0.51, 0.6062], ["Hf", 0.229, 0.4047, 0.7441], ["O", 0.0258, 0.8038, 0.2252], ["O", 0.4253, 0.0382, 0.9388], ["O", 0.5966, 0.8561, 0.9311], ["O", 0.1733, 0.3894, 0.1548], ["O", 0.0359, 0.0662, 0.4826], ["O", 0.7155, 0.3537, 0.1706], ["O", 0.2581, 0.3171, 0.9198], ["Hf", 0.9767, 0.2692, 0.8225], ["O", 0.4925, 0.0545, 0.6237], ["Hf", 0.7205, 0.1615, 0.0722], ["Hf", 0.3606, 0.1792, 0.3021], ["Hf", 0.1306, 0.3969, 0.334], ["Hf", 0.452, 0.9171, 0.0776], ["Hf", 0.2262, 0.6568, 0.518], ["O", 0.6977, 0.8803, 0.7012], ["O", 0.8899, 0.59, 0.531], ["O", 0.7092, 0.5405, 0.673], ["O", 0.7619, 0.4131, 0.3972], ["O", 0.4096, 0.4158, 0.6846], ["Hf", 0.8321, 0.4149, 0.5574], ["Hf", 0.9107, 0.9287, 0.1491], ["O", 0.7969, 0.1793, 0.467], ["O", 0.8413, 0.7884, 0.027], ["La", 0.1295, 0.1876, 0.0965], ["O", 0.6157, 0.6732, 0.5189], ["O", 0.7972, 0.6455, 0.2932], ["O", 0.5241, 0.1536, 0.4038], ["O", 0.0923, 0.7578, 0.4556], ["O", 0.4376, 0.8676, 0.7393], ["Hf", 0.1794, 0.8021, 0.0527], ["O", 0.1702, 0.5419, 0.6425], ["Hf", 0.8575, 0.4654, 0.2286], ["Hf", 0.6495, 0.2843, 0.3427], ["O", 0.9359, 0.8891, 0.7842], ["O", 0.2636, 0.5568, 0.8561], ["O", 0.5398, 0.8929, 0.4465], ["O", 0.2958, 0.3317, 0.4002], ["Hf", 0.415, 0.2315, 0.9543], ["Hf", 0.6861, 0.2774, 0.8133], ["O", 0.6399, 0.3371, 0.6363], ["O", 0.5975, 0.0285, 0.1051], ["O", 0.0425, 0.4252, 0.8752], ["O", 0.9938, 0.3388, 0.465], ["Hf", 0.9556, 0.1841, 0.369], ["O", 0.2874, 0.7658, 0.6415], ["O", 0.7247, 0.128, 0.2524], ["O", 0.4971, 0.3196, 0.2409], ["O", 0.2905, 0.0584, 0.4701], ["O", 0.5517, 0.806, 0.2113], ["O", 0.5218, 0.3795, 0.4651], ["O", 0.4412, 0.4162, 0.9722], ["Hf", 0.5438, 0.9962, 0.7852], ["O", 0.5616, 0.5651, 0.2775], ["Hf", 0.9505, 0.6999, 0.3762], ["Hf", 0.7536, 0.7179, 0.6098], ["O", 0.5163, 0.2042, 0.7854], ["O", 0.9991, 0.1026, 0.7139], ["O", 0.0014, 0.5317, 0.3039], ["Hf", 0.2699, 0.4868, 0.0327], ["O", 0.3834, 0.5194, 0.1631], ["O", 0.8475, 0.5561, 0.0759], ["O", 0.7569, 0.8782, 0.2438], ["O", 0.5881, 0.2508, 0.9981], ["O", 0.0777, 0.1446, 0.9073], ["O", 0.8463, 0.3095, 0.707], ["Hf", 0.1564, 0.1431, 0.5981], ["Hf", 0.0772, 0.9741, 0.8304], ["Hf", 0.5107, 0.7228, 0.3841], ["O", 0.8313, 0.0182, 0.0122], ["O", 0.4218, 0.0059, 0.2549], ["O", 0.3381, 0.8018, 0.4193], ["O", 0.7916, 0.6986, 0.8091], ["O", 0.2634, 0.922, 0.1451], ["O", 0.0976, 0.3061, 0.6764], ["O", 0.1643, 0.7996, 0.8671], ["O", 0.7127, 0.0738, 0.814], ["O", 0.8214, 0.2497, 0.9341], ["O", 0.1631, 0.1922, 0.3102], ["Hf", 0.7742, 0.892, 0.8868], ["Hf", 0.7217, 0.7096, 0.1512], ["Hf", 0.3367, 0.7224, 0.8065], ["La", 0.1748, 0.9315, 0.346], ["O", 0.3407, 0.193, 0.1228], ["O", 0.9867, 0.0552, 0.237], ["O", 0.6119, 0.6203, 0.0425], ["O", 0.4122, 0.5886, 0.4869], ["O", 0.8476, 0.8243, 0.492], ["O", 0.2271, 0.5447, 0.3686], ["Hf", 0.4765, 0.24, 0.6018], ["Hf", 0.6409, 0.6134, 0.8602], ["O", 0.2153, 0.9992, 0.6933], ["O", 0.0585, 0.9382, 0.019], ["Hf", 0.5608, 0.4458, 0.0916], ["O", 0.666, 0.4418, 0.8986], ["Hf", 0.5983, 0.9888, 0.2929], ["La", 0.8487, 0.0175, 0.6094], ["O", 0.5005, 0.6244, 0.7638], ["O", 0.9603, 0.3053, 0.2262], ["O", 0.3599, 0.7733, 0.9827], ["O", 0.139, 0.6288, 0.0609]]}, "run_times": ["r²SCAN and HSE06 on the channel's crystal in our DFT code (4 atoms): 11 s on 16 vCPUs (Intel Xeon).", "melt, quench and vibrations of the glass with PET-MAD, 6 runs (106 atoms): 1,339 to 1,938 s each on 4 vCPUs (AMD EPYC).", "r²SCAN relaxation of the glass in our DFT code, 6 runs (106 atoms): 173 to 441 s each on 16 vCPUs (AMD EPYC, Intel Xeon).", "levels of the glass in our DFT code, once with HSE06 and twice with dielectric-dependent PBE0, 6 runs (106 atoms): 516 to 2,639 s each on 16 vCPUs (AMD EPYC, Intel Xeon).", "melt and quench of the insulator on the channel with PET-MAD, 10 runs (283 atoms): 720 to 1,614 s each on 16 vCPUs (AMD EPYC, Intel Xeon).", "r²SCAN relaxation of the stack in our DFT code, 10 runs (373 atoms): 406 to 977 s each on 16 vCPUs (AMD EPYC, Intel Xeon)."]}